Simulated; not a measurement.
{"formula": "Sc(NH3)Cl3", "space_group": "P-1", "property": "infrared spectrum", "method": {"name": "r²SCAN+rVV10, from the harmonic vibrations at Γ and the Born charges, with the response to a field in r²SCAN", "program": "dft", "known_error": "In our tests of r²SCAN on 200 measured infrared and Raman lines of 41 crystals, half of the frequencies were within 1.6% and nine in ten within 7%, soft ones worst, but no intensity was compared with a measurement."}, "notes": ["By symmetry, the optical modes are 48Ag, seen in Raman spectra alone; and 45Au, seen in infrared spectra alone.", "Only a few kinds of bond are examined in naming a mode's motion, so it may also stretch others.", "The lines are at their harmonic, transverse frequencies. Stability away from Γ wasn't calculated. Intensities are areas, averaged over directions and for a mole of the formula as it's written. A relative one has the largest as 100, and is null where symmetry forbids the line. Only the main shares of the kinetic energy are given.", "Harmonic stretches of bonds to H lie several per cent above the real ones.", "The remaining notes are on the crystal's structure and ground state.", "The gap in r²SCAN+rVV10 is typically 20 to 30% too narrow, by our tests."], "caution": "Some of these results are doubtful; see the notes after them.", "structure": {"cell": {"a": 6.924, "b": 9.06, "c": 9.141, "alpha": 72.44, "beta": 78.03, "gamma": 78.82}, "sites": [["Sc", "2i", 0.0834, 0.1948, 0.4386], ["Sc", "2i", 0.3999, 0.3087, 0.0503], ["N", "2i", 0.2918, 0.2866, 0.5353], ["N", "2i", 0.2982, 0.7983, 0.0425], ["H", "2i", 0.1843, 0.7729, 0.0036], ["H", "2i", 0.2756, 0.4062, 0.4997], ["H", "2i", 0.2674, 0.2569, 0.6541], ["H", "2i", 0.2681, 0.762, 0.1613], ["H", "2i", 0.2842, 0.9177, 0.0134], ["H", "2i", 0.4386, 0.2488, 0.5034], ["Cl", "2i", 0.0889, 0.4212, 0.2019], ["Cl", "2i", 0.1061, 0.955, 0.6633], ["Cl", "2i", 0.2087, 0.6786, 0.434], ["Cl", "2i", 0.2272, 0.1912, 0.9241], ["Cl", "2i", 0.4, 0.08, 0.2863], ["Cl", "2i", 0.4137, 0.5503, 0.8299]], "relaxed_in": "r²SCAN+rVV10", "starting_structure": "a measured one from the Crystallography Open Database"}, "values": {"infrared_active_lines": 45, "strongest_line_cm-1": 3414, "its_intensity_km_per_mol": 581, "total_intensity_km_per_mol": 3081, "highest_polar_longitudinal_frequency_cm-1": 3506, "lines": [{"frequency_cm-1": 30, "symmetry": "Ag", "relative_intensity": null, "raman_active": true, "kinetic_energy": "Cl 73%"}, {"frequency_cm-1": 39, "symmetry": "Au", "relative_intensity": 0, "raman_active": false, "kinetic_energy": "Cl 65%, Sc 19%"}, {"frequency_cm-1": 49, "symmetry": "Ag", "relative_intensity": null, "raman_active": true, "kinetic_energy": "Cl 66%, Sc 17%"}, {"frequency_cm-1": 50, "symmetry": "Ag", "relative_intensity": null, "raman_active": true, "kinetic_energy": "Cl 76%"}, {"frequency_cm-1": 53, "symmetry": "Au", "relative_intensity": 0, "raman_active": false, "kinetic_energy": "Cl 59%, Sc 26%"}, {"frequency_cm-1": 59, "symmetry": "Au", "relative_intensity": 0, "raman_active": false, "kinetic_energy": "Cl 84%"}, {"frequency_cm-1": 59, "symmetry": "Ag", "relative_intensity": null, "raman_active": true, "kinetic_energy": "Cl 73%"}, {"frequency_cm-1": 74, "symmetry": "Au", "relative_intensity": 0, "raman_active": false, "kinetic_energy": "Cl 90%"}, {"frequency_cm-1": 83, "symmetry": "Ag", "relative_intensity": null, "raman_active": true, "kinetic_energy": "Cl 88%"}, {"frequency_cm-1": 94, "symmetry": "Ag", "relative_intensity": null, "raman_active": true, "kinetic_energy": "Cl 70%"}, {"frequency_cm-1": 102, "symmetry": "Ag", "relative_intensity": null, "raman_active": true, "kinetic_energy": "Cl 60%, Sc 24%"}, {"frequency_cm-1": 103, "symmetry": "Au", "relative_intensity": 0, "raman_active": false, "kinetic_energy": "Cl 76%"}, {"frequency_cm-1": 106, "symmetry": "Ag", "relative_intensity": null, "raman_active": true, "kinetic_energy": "Cl 77%, Sc 17%"}, {"frequency_cm-1": 109, "symmetry": "Au", "relative_intensity": 1, "raman_active": false, "kinetic_energy": "Cl 77%, Sc 19%"}, {"frequency_cm-1": 114, "symmetry": "Au", "relative_intensity": 0, "raman_active": false, "kinetic_energy": "Cl 64%, Sc 27%"}, {"frequency_cm-1": 117, "symmetry": "Ag", "relative_intensity": null, "raman_active": true, "kinetic_energy": "Cl 68%, Sc 15%"}, {"frequency_cm-1": 117, "symmetry": "Ag", "relative_intensity": null, "raman_active": true, "kinetic_energy": "Cl 70%, Sc 20%"}, {"frequency_cm-1": 126, "symmetry": "Au", "relative_intensity": 5, "raman_active": false, "kinetic_energy": "Cl 64%, Sc 16%"}, {"frequency_cm-1": 132, "symmetry": "Ag", "relative_intensity": null, "raman_active": true, "kinetic_energy": "Cl 74%, Sc 15%"}, {"frequency_cm-1": 132, "symmetry": "Au", "relative_intensity": 1, "raman_active": false, "kinetic_energy": "Cl 69%"}, {"frequency_cm-1": 143, "symmetry": "Ag", "relative_intensity": null, "raman_active": true, "kinetic_energy": "Cl 40%, Sc 37%"}, {"frequency_cm-1": 144, "symmetry": "Au", "relative_intensity": 3, "raman_active": false, "kinetic_energy": "H 73%, Cl 17%", "motion": "turns NH₃ groups"}, {"frequency_cm-1": 144, "symmetry": "Au", "relative_intensity": 1, "raman_active": false, "kinetic_energy": "H 44%, Cl 35%, N 17%"}, {"frequency_cm-1": 146, "symmetry": "Ag", "relative_intensity": null, "raman_active": true, "kinetic_energy": "H 80%", "motion": "turns NH₃ groups"}, {"frequency_cm-1": 150, "symmetry": "Ag", "relative_intensity": null, "raman_active": true, "kinetic_energy": "H 51%, Cl 36%"}, {"frequency_cm-1": 158, "symmetry": "Au", "relative_intensity": 2, "raman_active": false, "kinetic_energy": "Cl 52%, H 27%"}, {"frequency_cm-1": 160, "symmetry": "Ag", "relative_intensity": null, "raman_active": true, "kinetic_energy": "Cl 36%, N 33%, Sc 17%"}, {"frequency_cm-1": 161, "symmetry": "Au", "relative_intensity": 0, "raman_active": false, "kinetic_energy": "Cl 50%, H 35%"}, {"frequency_cm-1": 164, "symmetry": "Ag", "relative_intensity": null, "raman_active": true, "kinetic_energy": "Cl 40%, H 34%, N 19%"}, {"frequency_cm-1": 168, "symmetry": "Ag", "relative_intensity": null, "raman_active": true, "kinetic_energy": "Cl 43%, N 30%"}, {"frequency_cm-1": 169, "symmetry": "Au", "relative_intensity": 2, "raman_active": false, "kinetic_energy": "N 39%, Cl 30%, H 23%"}, {"frequency_cm-1": 172, "symmetry": "Ag", "relative_intensity": null, "raman_active": true, "kinetic_energy": "Cl 35%, N 25%, Sc 23%"}, {"frequency_cm-1": 174, "symmetry": "Au", "relative_intensity": 3, "raman_active": false, "kinetic_energy": "Cl 40%, N 27%, Sc 20%"}, {"frequency_cm-1": 188, "symmetry": "Ag", "relative_intensity": null, "raman_active": true, "kinetic_energy": "N 49%, H 26%, Cl 19%", "motion": "shifts NH₃ groups"}, {"frequency_cm-1": 188, "symmetry": "Au", "relative_intensity": 1, "raman_active": false, "kinetic_energy": "N 49%, Cl 25%, H 23%", "motion": "shifts NH₃ groups"}, {"frequency_cm-1": 191, "symmetry": "Au", "relative_intensity": 2, "raman_active": false, "kinetic_energy": "N 46%, Cl 32%, H 19%", "motion": "shifts NH₃ groups"}, {"frequency_cm-1": 195, "symmetry": "Ag", "relative_intensity": null, "raman_active": true, "kinetic_energy": "Cl 47%, N 28%"}, {"frequency_cm-1": 209, "symmetry": "Au", "relative_intensity": 16, "raman_active": false, "kinetic_energy": "Cl 75%", "motion": "stretches Sc–Cl"}, {"frequency_cm-1": 210, "symmetry": "Ag", "relative_intensity": null, "raman_active": true, "kinetic_energy": "Cl 95%", "motion": "stretches Sc–Cl"}, {"frequency_cm-1": 213, "symmetry": "Ag", "relative_intensity": null, "raman_active": true, "kinetic_energy": "Cl 88%", "motion": "stretches Sc–Cl"}, {"frequency_cm-1": 216, "symmetry": "Au", "relative_intensity": 5, "raman_active": false, "kinetic_energy": "Cl 89%", "motion": "stretches Sc–Cl"}, {"frequency_cm-1": 221, "symmetry": "Ag", "relative_intensity": null, "raman_active": true, "kinetic_energy": "Cl 71%, N 17%", "motion": "stretches Sc–Cl"}, {"frequency_cm-1": 227, "symmetry": "Au", "relative_intensity": 7, "raman_active": false, "kinetic_energy": "Cl 87%", "motion": "stretches Sc–Cl"}, {"frequency_cm-1": 236, "symmetry": "Ag", "relative_intensity": null, "raman_active": true, "kinetic_energy": "Cl 86%", "motion": "stretches Sc–Cl"}, {"frequency_cm-1": 238, "symmetry": "Au", "relative_intensity": 3, "raman_active": false, "kinetic_energy": "Cl 83%", "motion": "stretches Sc–Cl"}, {"frequency_cm-1": 270, "symmetry": "Ag", "relative_intensity": null, "raman_active": true, "kinetic_energy": "Cl 87%", "motion": "stretches Sc–Cl"}, {"frequency_cm-1": 272, "symmetry": "Au", "relative_intensity": 8, "raman_active": false, "kinetic_energy": "Cl 80%, Sc 19%", "motion": "stretches Sc–Cl"}, {"frequency_cm-1": 276, "symmetry": "Ag", "relative_intensity": null, "raman_active": true, "kinetic_energy": "Cl 79%, Sc 17%", "motion": "stretches Sc–Cl"}, {"frequency_cm-1": 282, "symmetry": "Au", "relative_intensity": 31, "raman_active": false, "kinetic_energy": "Cl 57%, Sc 38%", "motion": "stretches Sc–Cl"}, {"frequency_cm-1": 283, "symmetry": "Au", "relative_intensity": 20, "raman_active": false, "kinetic_energy": "Cl 67%, Sc 28%", "motion": "stretches Sc–Cl"}, {"frequency_cm-1": 289, "symmetry": "Ag", "relative_intensity": null, "raman_active": true, "kinetic_energy": "Cl 59%, Sc 40%", "motion": "stretches Sc–Cl"}, {"frequency_cm-1": 302, "symmetry": "Au", "relative_intensity": 16, "raman_active": false, "kinetic_energy": "Cl 47%, Sc 44%", "motion": "stretches Sc–Cl"}, {"frequency_cm-1": 310, "symmetry": "Ag", "relative_intensity": null, "raman_active": true, "kinetic_energy": "Sc 50%, Cl 42%", "motion": "stretches Sc–Cl"}, {"frequency_cm-1": 326, "symmetry": "Au", "relative_intensity": 34, "raman_active": false, "kinetic_energy": "Cl 51%, Sc 47%", "motion": "stretches Sc–Cl"}, {"frequency_cm-1": 332, "symmetry": "Ag", "relative_intensity": null, "raman_active": true, "kinetic_energy": "Cl 49%, Sc 48%", "motion": "stretches Sc–Cl"}, {"frequency_cm-1": 352, "symmetry": "Ag", "relative_intensity": null, "raman_active": true, "kinetic_energy": "Sc 56%, Cl 39%", "motion": "stretches Sc–Cl"}, {"frequency_cm-1": 353, "symmetry": "Au", "relative_intensity": 14, "raman_active": false, "kinetic_energy": "Sc 56%, Cl 39%", "motion": "stretches Sc–Cl"}, {"frequency_cm-1": 420, "symmetry": "Ag", "relative_intensity": null, "raman_active": true, "kinetic_energy": "N 58%, Sc 28%", "motion": "shifts NH₃ groups"}, {"frequency_cm-1": 424, "symmetry": "Ag", "relative_intensity": null, "raman_active": true, "kinetic_energy": "N 56%, Sc 30%", "motion": "shifts NH₃ groups"}, {"frequency_cm-1": 424, "symmetry": "Au", "relative_intensity": 5, "raman_active": false, "kinetic_energy": "N 56%, Sc 30%", "motion": "shifts NH₃ groups"}, {"frequency_cm-1": 424, "symmetry": "Au", "relative_intensity": 7, "raman_active": false, "kinetic_energy": "N 55%, Sc 31%", "motion": "shifts NH₃ groups"}, {"frequency_cm-1": 602, "symmetry": "Au", "relative_intensity": 8, "raman_active": false, "kinetic_energy": "H 84%", "motion": "turns NH₃ groups"}, {"frequency_cm-1": 604, "symmetry": "Ag", "relative_intensity": null, "raman_active": true, "kinetic_energy": "H 85%", "motion": "turns NH₃ groups"}, {"frequency_cm-1": 605, "symmetry": "Au", "relative_intensity": 10, "raman_active": false, "kinetic_energy": "H 85%", "motion": "turns NH₃ groups"}, {"frequency_cm-1": 609, "symmetry": "Ag", "relative_intensity": null, "raman_active": true, "kinetic_energy": "H 85%", "motion": "turns NH₃ groups"}, {"frequency_cm-1": 618, "symmetry": "Au", "relative_intensity": 16, "raman_active": false, "kinetic_energy": "H 86%", "motion": "turns NH₃ groups"}, {"frequency_cm-1": 619, "symmetry": "Ag", "relative_intensity": null, "raman_active": true, "kinetic_energy": "H 86%", "motion": "turns NH₃ groups"}, {"frequency_cm-1": 627, "symmetry": "Au", "relative_intensity": 0, "raman_active": false, "kinetic_energy": "H 85%", "motion": "turns NH₃ groups"}, {"frequency_cm-1": 634, "symmetry": "Ag", "relative_intensity": null, "raman_active": true, "kinetic_energy": "H 85%", "motion": "turns NH₃ groups"}, {"frequency_cm-1": 1285, "symmetry": "Au", "relative_intensity": 25, "raman_active": false, "kinetic_energy": "H 84%, N 16%", "motion": "bends NH₃ groups"}, {"frequency_cm-1": 1290, "symmetry": "Au", "relative_intensity": 14, "raman_active": false, "kinetic_energy": "H 84%, N 16%", "motion": "bends NH₃ groups"}, {"frequency_cm-1": 1291, "symmetry": "Ag", "relative_intensity": null, "raman_active": true, "kinetic_energy": "H 84%, N 16%", "motion": "bends NH₃ groups"}, {"frequency_cm-1": 1295, "symmetry": "Ag", "relative_intensity": null, "raman_active": true, "kinetic_energy": "H 85%, N 15%", "motion": "bends NH₃ groups"}, {"frequency_cm-1": 1624, "symmetry": "Au", "relative_intensity": 3, "raman_active": false, "kinetic_energy": "H 95%", "motion": "bends NH₃ groups"}, {"frequency_cm-1": 1625, "symmetry": "Ag", "relative_intensity": null, "raman_active": true, "kinetic_energy": "H 95%", "motion": "bends NH₃ groups"}, {"frequency_cm-1": 1625, "symmetry": "Au", "relative_intensity": 3, "raman_active": false, "kinetic_energy": "H 95%", "motion": "bends NH₃ groups"}, {"frequency_cm-1": 1628, "symmetry": "Ag", "relative_intensity": null, "raman_active": true, "kinetic_energy": "H 95%", "motion": "bends NH₃ groups"}, {"frequency_cm-1": 1629, "symmetry": "Ag", "relative_intensity": null, "raman_active": true, "kinetic_energy": "H 95%", "motion": "bends NH₃ groups"}, {"frequency_cm-1": 1632, "symmetry": "Au", "relative_intensity": 10, "raman_active": false, "kinetic_energy": "H 95%", "motion": "bends NH₃ groups"}, {"frequency_cm-1": 1635, "symmetry": "Au", "relative_intensity": 5, "raman_active": false, "kinetic_energy": "H 95%", "motion": "bends NH₃ groups"}, {"frequency_cm-1": 1636, "symmetry": "Ag", "relative_intensity": null, "raman_active": true, "kinetic_energy": "H 95%", "motion": "bends NH₃ groups"}, {"frequency_cm-1": 3348, "symmetry": "Ag", "relative_intensity": null, "raman_active": true, "kinetic_energy": "H 97%", "motion": "stretches N–H symmetrically"}, {"frequency_cm-1": 3348, "symmetry": "Au", "relative_intensity": 12, "raman_active": false, "kinetic_energy": "H 97%", "motion": "stretches N–H symmetrically"}, {"frequency_cm-1": 3352, "symmetry": "Ag", "relative_intensity": null, "raman_active": true, "kinetic_energy": "H 97%", "motion": "stretches N–H symmetrically"}, {"frequency_cm-1": 3357, "symmetry": "Au", "relative_intensity": 89, "raman_active": false, "kinetic_energy": "H 97%", "motion": "stretches N–H symmetrically"}, {"frequency_cm-1": 3414, "symmetry": "Ag", "relative_intensity": null, "raman_active": true, "kinetic_energy": "H 92%", "motion": "stretches N–H antisymmetrically"}, {"frequency_cm-1": 3414, "symmetry": "Au", "relative_intensity": 100, "raman_active": false, "kinetic_energy": "H 92%", "motion": "stretches N–H antisymmetrically"}, {"frequency_cm-1": 3427, "symmetry": "Au", "relative_intensity": 4, "raman_active": false, "kinetic_energy": "H 92%", "motion": "stretches N–H antisymmetrically"}, {"frequency_cm-1": 3427, "symmetry": "Ag", "relative_intensity": null, "raman_active": true, "kinetic_energy": "H 92%", "motion": "stretches N–H antisymmetrically"}, {"frequency_cm-1": 3493, "symmetry": "Ag", "relative_intensity": null, "raman_active": true, "kinetic_energy": "H 93%", "motion": "stretches N–H antisymmetrically"}, {"frequency_cm-1": 3495, "symmetry": "Au", "relative_intensity": 19, "raman_active": false, "kinetic_energy": "H 93%", "motion": "stretches N–H antisymmetrically"}, {"frequency_cm-1": 3503, "symmetry": "Ag", "relative_intensity": null, "raman_active": true, "kinetic_energy": "H 93%", "motion": "stretches N–H antisymmetrically"}, {"frequency_cm-1": 3504, "symmetry": "Au", "relative_intensity": 19, "raman_active": false, "kinetic_energy": "H 93%", "motion": "stretches N–H antisymmetrically"}]}, "ground_state": {"method": "r²SCAN+rVV10", "program": "dft", "energy_above_hull_meV_per_atom": 0, "magnetic_order": "none"}, "notes_on_the_results": {"notes": ["The second strongest line, at 3357 cm⁻¹, is 89% as strong as the strongest, so a small error could make them change places.", "The Born charges, as means over directions and each element's atoms, are 3.28 for Sc, −0.99 for N, 0.38 for H and −1.15 for Cl. A line's dipole needn't follow from the mean Born charges, since their principal values run from 2.58 to 4.00 for Sc, from −1.37 to −0.66 for N, from 0.18 to 0.80 for H and from −2.04 to −0.47 for Cl.", "The lowest vibration at Γ, at 30 cm⁻¹, is too near zero to tell whether the crystal would distort."]}, "run_times": {"this_property": ["r²SCAN+rVV10 finite-difference Γ-point phonons with their ground state (32 atoms, 24 k-points): 8.9 min on 16 vCPUs (AMD EPYC).", "r²SCAN DFPT permittivity and Born charges with their ground state (32 atoms, 24 k-points, further k-points of its own for the field's response): 20 s on 16 vCPUs (AMD EPYC).", "Together these used 2.5 vCPU-hours."]}}